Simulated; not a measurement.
{"series": "A free film of wurtzite (P6₃mc) ZnO with (11-20) faces, 10 layers of cations thick, bare", "what_changes": "the strain", "about": "These values are gathered from the members' own records, and the series may have further members that aren't given here. A pair of members is compared in the methods that have both. The methods disagree on it if two put it in opposite orders, each by more than any stated margin, and it's otherwise too close to tell if one is within that margin. Signs are counted likewise. A percentage is null where the mean size is within the margin. Agreement between methods doesn't show that they're right.", "quantities": [{"quantity": "the mean surface energy of its two faces, in J/m²", "methods_and_checks": ["Single points, in VASP unless another code is named, on r²SCAN+rVV10 structures that the learned potential PET-MAD searched, at 0 K with static nuclei. One-shot HSE06 is HSE06's energy and levels on r²SCAN+rVV10's orbitals, without self-consistency. r²SCAN+rVV10's bare surface energies, as means over Wulff shapes, against 17 measured on oxides, nearly all by calorimetry on powders: 28% off on average (our mark is 25%), and 7 are too large in size; the changes between them are 79% off (mark 50%), and 37 of 49 go the right way. This missed our marks. The measurements disagree too: monoclinic ZrO2 has 3.45 J/m² by its heat of solution (Radha et al., 2009), and 1.93 by that of adsorbing water (Drazin and Castro, 2015). r²SCAN+rVV10's shifts of the outer atoms, against 18 from diffraction on TiO2, Al2O3, MgO and ZnO: 64% off on average (our mark is 40%), and 12 are too large in size; 16 of 18 have the right sign. This missed our marks. A search with twice the effort, from another seed, found a lower form, by over 0.02 J/m², in 0 of 40 bare films that keep their phase. The largest gain was 0.00 J/m², or 0% of their mean surface energy. The records give the forms so found, but a film with no such start may have missed as much."], "members": [{"member": "at -2% biaxial strain", "r²SCAN+rVV10": 1.42, "r²SCAN": 1.231, "PBEsol": 1.11, "LDA": 1.298, "one-shot HSE06": 1.103, "PBEsol in Quantum ESPRESSO": 1.116}, {"member": "at its crystal's own lattice", "r²SCAN+rVV10": 1.35, "r²SCAN": 1.165, "PBEsol": 1.047, "LDA": 1.219, "one-shot HSE06": 1.04}, {"member": "at +2% biaxial strain", "r²SCAN+rVV10": 1.27, "r²SCAN": 1.09, "PBEsol": 0.974, "LDA": 1.129, "one-shot HSE06": 0.964}, {"member": "with its lattice free", "r²SCAN+rVV10": 1.347, "r²SCAN": 1.159, "PBEsol": 1.04, "LDA": 1.224, "one-shot HSE06": 1.03}], "agreement": {"margin": 0.02, "all methods": {"on_each_member's_sign": {"agree": 4, "disagree": 0}, "on_each_pair's_order": {"agree": 5, "disagree": 0, "too_close_to_tell": 1}}, "r²SCAN against r²SCAN+rVV10": {"on_each_member's_sign": {"agree": 4, "disagree": 0}, "on_each_pair's_order": {"agree": 5, "disagree": 0, "too_close_to_tell": 1}, "mean_difference": -0.185, "mean_absolute_difference_as_percent_of_the_mean_size": 13.8, "mean_absolute_difference_in_changes_between_members_as_percent_of_their_mean_size": 6.6}, "PBEsol against r²SCAN+rVV10": {"on_each_member's_sign": {"agree": 4, "disagree": 0}, "on_each_pair's_order": {"agree": 5, "disagree": 0, "too_close_to_tell": 1}, "mean_difference": -0.304, "mean_absolute_difference_as_percent_of_the_mean_size": 22.6, "mean_absolute_difference_in_changes_between_members_as_percent_of_their_mean_size": 10.2}, "LDA against r²SCAN+rVV10": {"on_each_member's_sign": {"agree": 4, "disagree": 0}, "on_each_pair's_order": {"agree": 5, "disagree": 0, "too_close_to_tell": 1}, "mean_difference": -0.129, "mean_absolute_difference_as_percent_of_the_mean_size": 9.6, "mean_absolute_difference_in_changes_between_members_as_percent_of_their_mean_size": 14.3}, "one-shot HSE06 against r²SCAN+rVV10": {"on_each_member's_sign": {"agree": 4, "disagree": 0}, "on_each_pair's_order": {"agree": 5, "disagree": 0, "too_close_to_tell": 1}, "mean_difference": -0.312, "mean_absolute_difference_as_percent_of_the_mean_size": 23.2, "mean_absolute_difference_in_changes_between_members_as_percent_of_their_mean_size": 8.8}}}, {"quantity": "the film's energy over the compound's usual crystal, in meV per cation", "methods_and_checks": ["Single points, in VASP unless another code is named, on r²SCAN+rVV10 structures that the learned potential PET-MAD searched, at 0 K with static nuclei. One-shot HSE06 is HSE06's energy and levels on r²SCAN+rVV10's orbitals, without self-consistency. r²SCAN+rVV10's bare surface energies, as means over Wulff shapes, against 17 measured on oxides, nearly all by calorimetry on powders: 28% off on average (our mark is 25%), and 7 are too large in size; the changes between them are 79% off (mark 50%), and 37 of 49 go the right way. This missed our marks. The measurements disagree too: monoclinic ZrO2 has 3.45 J/m² by its heat of solution (Radha et al., 2009), and 1.93 by that of adsorbing water (Drazin and Castro, 2015). r²SCAN+rVV10's shifts of the outer atoms, against 18 from diffraction on TiO2, Al2O3, MgO and ZnO: 64% off on average (our mark is 40%), and 12 are too large in size; 16 of 18 have the right sign. This missed our marks. A search with twice the effort, from another seed, found a lower form, by over 0.02 J/m², in 0 of 40 bare films that keep their phase. The largest gain was 0.00 J/m², or 0% of their mean surface energy. The records give the forms so found, but a film with no such start may have missed as much."], "members": [{"member": "at -2% biaxial strain", "r²SCAN+rVV10": 257.7, "r²SCAN": 228.1, "PBEsol": 205.7, "LDA": 227.6, "one-shot HSE06": 209.4}, {"member": "at its crystal's own lattice", "r²SCAN+rVV10": 245.1, "r²SCAN": 211.6, "PBEsol": 190.1, "LDA": 221.4, "one-shot HSE06": 188.8}, {"member": "at +2% biaxial strain", "r²SCAN+rVV10": 251.5, "r²SCAN": 214.4, "PBEsol": 193.2, "LDA": 236.5, "one-shot HSE06": 189.1}, {"member": "with its lattice free", "r²SCAN+rVV10": 244.6, "r²SCAN": 210.4, "PBEsol": 188.9, "LDA": 222.2, "one-shot HSE06": 187.1}], "agreement": {"margin": 3.0, "all methods": {"on_each_member's_sign": {"agree": 4, "disagree": 0}, "on_each_pair's_order": {"agree": 2, "disagree": 1, "too_close_to_tell": 3}}, "r²SCAN against r²SCAN+rVV10": {"on_each_member's_sign": {"agree": 4, "disagree": 0}, "on_each_pair's_order": {"agree": 4, "disagree": 0, "too_close_to_tell": 2}, "mean_difference": -33.6, "mean_absolute_difference_as_percent_of_the_mean_size": 13.5, "mean_absolute_difference_in_changes_between_members_as_percent_of_their_mean_size": 50.8}, "PBEsol against r²SCAN+rVV10": {"on_each_member's_sign": {"agree": 4, "disagree": 0}, "on_each_pair's_order": {"agree": 5, "disagree": 0, "too_close_to_tell": 1}, "mean_difference": -55.2, "mean_absolute_difference_as_percent_of_the_mean_size": 22.1, "mean_absolute_difference_in_changes_between_members_as_percent_of_their_mean_size": 42.9}, "LDA against r²SCAN+rVV10": {"on_each_member's_sign": {"agree": 4, "disagree": 0}, "on_each_pair's_order": {"agree": 4, "disagree": 1, "too_close_to_tell": 1}, "mean_difference": -22.8, "mean_absolute_difference_as_percent_of_the_mean_size": 9.1, "mean_absolute_difference_in_changes_between_members_as_percent_of_their_mean_size": 102.0}, "one-shot HSE06 against r²SCAN+rVV10": {"on_each_member's_sign": {"agree": 4, "disagree": 0}, "on_each_pair's_order": {"agree": 3, "disagree": 0, "too_close_to_tell": 3}, "mean_difference": -56.1, "mean_absolute_difference_as_percent_of_the_mean_size": 22.5, "mean_absolute_difference_in_changes_between_members_as_percent_of_their_mean_size": 95.2}}}, {"quantity": "the film's gap, in eV", "methods_and_checks": ["Single points, in VASP unless another code is named, on r²SCAN+rVV10 structures that the learned potential PET-MAD searched, at 0 K with static nuclei. One-shot HSE06 is HSE06's energy and levels on r²SCAN+rVV10's orbitals, without self-consistency. The crystals' ionisation energies in HSE06, one-shot or self-consistent, against 9 from photoemission on oxides and GaN: 7% off on average (our mark is 10%), and 3 are too large in size; the changes between them are 71% off (mark 50%), and 24 of 27 go the right way. This missed our marks. A search with twice the effort, from another seed, found a lower form, by over 0.02 J/m², in 0 of 40 bare films that keep their phase. The largest gain was 0.00 J/m², or 0% of their mean surface energy. The records give the forms so found, but a film with no such start may have missed as much. One-shot gaps are wider than self-consistent ones by 10% in TiO2, 32% in CeO2, and within 5% of them in our other compounds that had both."], "members": [{"member": "at -2% biaxial strain", "r²SCAN+rVV10": 1.44, "one-shot HSE06": 2.8}, {"member": "at its crystal's own lattice", "r²SCAN+rVV10": 1.45, "one-shot HSE06": 2.78}, {"member": "at +2% biaxial strain", "r²SCAN+rVV10": 1.4, "one-shot HSE06": 2.71}, {"member": "with its lattice free", "r²SCAN+rVV10": 1.44, "one-shot HSE06": 2.77}], "agreement": {"margin": 0.05, "one-shot HSE06 against r²SCAN+rVV10": {"on_each_member's_sign": {"agree": 4, "disagree": 0}, "on_each_pair's_order": {"agree": 0, "disagree": 0, "too_close_to_tell": 6}, "mean_difference": 1.33, "mean_absolute_difference_as_percent_of_the_mean_size": 93.0, "mean_absolute_difference_in_changes_between_members_as_percent_of_their_mean_size": null}}}, {"quantity": "the crystal's ionisation energy through the film's faces, as their mean, in eV", "methods_and_checks": ["Single points, in VASP unless another code is named, on r²SCAN+rVV10 structures that the learned potential PET-MAD searched, at 0 K with static nuclei. One-shot HSE06 is HSE06's energy and levels on r²SCAN+rVV10's orbitals, without self-consistency. The crystals' ionisation energies in HSE06, one-shot or self-consistent, against 9 from photoemission on oxides and GaN: 7% off on average (our mark is 10%), and 3 are too large in size; the changes between them are 71% off (mark 50%), and 24 of 27 go the right way. This missed our marks. A search with twice the effort, from another seed, found a lower form, by over 0.02 J/m², in 0 of 40 bare films that keep their phase. The largest gain was 0.00 J/m², or 0% of their mean surface energy. The records give the forms so found, but a film with no such start may have missed as much. One-shot gaps are wider than self-consistent ones by 10% in TiO2, 32% in CeO2, and within 5% of them in our other compounds that had both."], "members": [{"member": "at -2% biaxial strain", "r²SCAN+rVV10": 6.17, "one-shot HSE06": 7.23}, {"member": "at its crystal's own lattice", "r²SCAN+rVV10": 6.25, "one-shot HSE06": 7.31}, {"member": "at +2% biaxial strain", "r²SCAN+rVV10": 6.24, "one-shot HSE06": 7.28}, {"member": "with its lattice free", "r²SCAN+rVV10": 6.25, "one-shot HSE06": 7.31}], "agreement": {"margin": 0.05, "one-shot HSE06 against r²SCAN+rVV10": {"on_each_member's_sign": {"agree": 4, "disagree": 0}, "on_each_pair's_order": {"agree": 2, "disagree": 0, "too_close_to_tell": 4}, "mean_difference": 1.05, "mean_absolute_difference_as_percent_of_the_mean_size": 16.9, "mean_absolute_difference_in_changes_between_members_as_percent_of_their_mean_size": null}}}, {"quantity": "the mean surface stress, in N/m", "methods_and_checks": ["Single points, in VASP unless another code is named, on r²SCAN+rVV10 structures that the learned potential PET-MAD searched, at 0 K with static nuclei. One-shot HSE06 is HSE06's energy and levels on r²SCAN+rVV10's orbitals, without self-consistency. It hasn't been checked against measurements. A search with twice the effort, from another seed, found a lower form, by over 0.02 J/m², in 0 of 40 bare films that keep their phase. The largest gain was 0.00 J/m², or 0% of their mean surface energy. The records give the forms so found, but a film with no such start may have missed as much."], "members": [{"member": "at -2% biaxial strain", "r²SCAN+rVV10": -0.09}, {"member": "at its crystal's own lattice", "r²SCAN+rVV10": -0.51}, {"member": "at +2% biaxial strain", "r²SCAN+rVV10": -0.88}]}, {"quantity": "the polar shift in the film's middle, as a percentage of the crystal's", "methods_and_checks": ["Single points, in VASP unless another code is named, on r²SCAN+rVV10 structures that the learned potential PET-MAD searched, at 0 K with static nuclei. One-shot HSE06 is HSE06's energy and levels on r²SCAN+rVV10's orbitals, without self-consistency. It hasn't been checked against measurements. A search with twice the effort, from another seed, found a lower form, by over 0.02 J/m², in 0 of 40 bare films that keep their phase. The largest gain was 0.00 J/m², or 0% of their mean surface energy. The records give the forms so found, but a film with no such start may have missed as much."], "members": [{"member": "at -2% biaxial strain", "r²SCAN+rVV10": 100.0}, {"member": "at its crystal's own lattice", "r²SCAN+rVV10": 100.0}, {"member": "at +2% biaxial strain", "r²SCAN+rVV10": 100.0}, {"member": "with its lattice free", "r²SCAN+rVV10": 102.0}]}]}